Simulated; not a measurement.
{"formula": "KLi2Cu3As2", "space_group": "R-3m", "property": "spin–orbit splittings at the band edges", "method": {"name": "r²SCAN with spin–orbit coupling", "program": "dft", "known_error": "In our tests on 11 semiconductors with no atom heavier than tellurium, r²SCAN's split-off energies were typically 5% under the measured ones (in Carrier and Wei, arXiv:cond-mat/0403409), while its gaps are usually too narrow, and its spin splittings have had only one test against measurement (Sakano et al., arXiv:1205.3005)."}, "notes": ["The bands, and so the gap, were made self-consistent with spin–orbit coupling, with no atom moved.", "The crystal has an inversion, which with time reversal keeps every level twofold, so no band's spins are split.", "Coordinates of k are in the reciprocal axes of the conventional cell."], "caution": "The crystal's structure or ground state is in some doubt; see the notes after the results.", "structure": {"cell": {"a": 4.972, "c": 22.201}, "sites": [["K", "3a", 0, 0, 0], ["Li", "6c", 0, 0, 0.432], ["Cu", "9d", 0.5, 0, 0.5], ["As", "6c", 0, 0, 0.2508]], "relaxed_in": "r²SCAN", "starting_structure": "a calculated one, made by putting other elements into a structure from the Materials Project or the Crystallography Open Database and relaxing it with the learned potential PET-OMat"}, "values": {"r²SCAN_gap_without_the_coupling_eV": 0.39, "r²SCAN_gap_with_the_coupling_eV": 0.33, "valence_top_at": "zone-boundary point k = (0, 0, 1.5)", "conduction_bottom_at": "zone-boundary point k = (0, 0, 1.5)", "valence_spin_splitting_meV": 0, "valence_spin_splitting_coefficient_α_eV_Å": 0, "conduction_spin_splitting_meV": 0, "conduction_spin_splitting_coefficient_α_eV_Å": 0}, "ground_state": {"method": "r²SCAN", "program": "dft", "energy_above_hull_meV_per_atom": 38, "magnetic_order": "none"}, "notes_on_the_results": {"notes": ["Without the coupling, neither edge is a threefold level that lies clear of the other bands, so no split-off energy is given.", "The remaining notes are on the crystal's structure and ground state.", "In r²SCAN, a gap as narrow as this crystal's is often half the real one, or less."]}, "run_times": {"this_property": ["r²SCAN+SOC single point with band energies (8 atoms, 108 k-points, with a search for the band edges over many further k-points): 9 s on 16 vCPUs (Intel Xeon)."]}}